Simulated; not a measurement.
{"formula": "BaLa2ZnO5", "space_group": "I4/mcm", "property": "point defect", "of": {"defect": "Eu on La's site"}, "method": {"name": "HSE06 supercell at one k-point, with the atoms held where r²SCAN left them after a search in PBEsol, and corrected for its size", "program": "VASP 6.6.1, with our DFT code for the band gap and the permittivities, and pydefect 0.10.1 for the correction", "known_error": "Levels of a 4f shell weren't checked against measurement, but in r²SCAN Eu's lay 1.1 and 2.9 eV nearer the valence band, in two crystals, than an empirical model of spectra puts them."}, "notes": ["Charges from +2 to −2 were calculated, in a supercell of 72 atoms whose images lie 9.8 Å apart. There, at one mean-value k-point, away from Γ, VASP relaxed 17 defect structures with PBEsol, and then, with r²SCAN, the best at each charge that the defect held. A relaxation stops, often at its first step in the second functional, once it is predicted to gain under 4 meV more in the first or 8 meV in the second, and that gain is counted. One that runs out of steps may have up to 50 meV left. The size correction (after Kumagai and Oba) uses a static permittivity of 25 to 34 by axis.", "Each charge's spin was set by Hund's rule. An electron that might trap itself beside it wasn't sought. Only the nearest neighbours are listed, so longer bonds may be left out.", "The remaining notes are on the crystal's structure and ground state.", "The gap in r²SCAN is typically 20 to 30% too narrow, by our tests."], "caution": "Some of these results are doubtful; see the notes after them.", "values": {"host_band_gap_eV": 4.65, "stable_charges": [0, -1], "transition_levels": [{"charges": "0/-1", "above_valence_band_eV": 2.93, "below_conduction_band_eV": 1.72}]}, "structure": {"cell": {"a": 6.905, "c": 11.588}, "sites": [["Ba", "4a", 0, 0, 0.25], ["La", "8h", 0.1747, 0.6747, 0], ["Zn", "4b", 0, 0.5, 0.25], ["O", "4c", 0, 0, 0], ["O", "16l", 0.1452, 0.6452, 0.3661]], "relaxed_in": "r²SCAN", "starting_structure": "a measured one from the Crystallography Open Database"}, "ground_state": {"method": "r²SCAN", "program": "our DFT code", "energy_above_hull_meV_per_atom": 0, "magnetic_order": "none"}, "notes_on_the_results": {"notes": ["VASP then ran HSE06 on three of the defect's structures and on the perfect cell, with the atoms held. Those are the states that were stable in r²SCAN or might become so, with any other spin that lay lowest in PBEsol but that neither of the two could hold, and the hybrid hasn't tested any other charge. The valence-band top is the perfect cell's highest level, moved by r²SCAN's step from its k-point to the true top, and the gap of 4.7 eV is HSE06's by our DFT code.", "As the Fermi level rises through the gap, the defect's charge goes from 0 to −1. (0/−1) lies 2.93 eV above the valence-band top and 1.72 eV below the conduction-band bottom. No positive state was found to be stable in the gap (though the crossing (+1/0) lies only 0.01 eV inside the valence band).", "Counting from the valence-band top, the study from r²SCAN's energies, in the same gap, has (0/−1) at 2.73 eV.", "At a charge of 0, with six unpaired electrons and 98% of the atoms' spin on one Eu, it has 8 O at 2.27 to 2.73 Å, where La had 8 O at 2.35 to 2.71 Å. At a charge of −1, with seven unpaired electrons and 99% of the atoms' spin on one Eu, it has 8 O at 2.39 to 2.75 Å, where La had 8 O at 2.35 to 2.71 Å.", "Where Eu has a partly filled d or f shell, its levels are less sure, since its structures and spins come from semilocal functionals, and a hybrid too can misplace such a shell. Spin–orbit coupling is left out, though it is strong in the f shell of Eu. Much of the conduction-band bottom lies on La, whose 4f levels r²SCAN misplaces, so the defect's levels are less sure than usual.", "HSE06 often makes so wide a gap too narrow, by a few tenths of an eV or, in the widest, by over 2 eV, so levels may lie further from one edge or both than is given, and one just inside the true gap may be missed."]}, "run_times": {"this_property": ["Our DFT code, r²SCAN single point (18 atoms, 32 k-points): 10 s on 4 vCPUs (AMD EPYC).", "Our DFT code, HSE06 single point with band energies (18 atoms, 16 k-points, bands at 1 k-point): 37 s on 16 vCPUs (AMD EPYC).", "Our DFT code, r²SCAN single point with band energies (18 atoms, 75 k-points, bands at 4 k-points): 11 s on 4 vCPUs (AMD EPYC).", "Our DFT code, r²SCAN DFPT Γ-point phonons, permittivity and Born charges with their ground state (18 atoms, 32 k-points, further k-points of its own for the field's response): 23 s on 16 vCPUs (AMD EPYC).", "pydefect, finite-size charge corrections, 19 runs: 2 to 4 s each on 4 vCPUs, summing to 50 s.", "Its runs, timed or not, include those on the perfect crystal, and the semilocal search for the defect's structures."]}}